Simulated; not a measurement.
{"series": "Ions by the loss of MeCp from Ru(MeCp)X, in the gas", "what_changes": "the ligand X", "about": "These values are gathered from the members' own records, and the series may have further members that aren't given here. A pair of members is compared in the methods that have both. The methods disagree on it if two put it in opposite orders, each by more than any stated margin, and it's otherwise too close to tell if one is within that margin. Signs are counted likewise. A percentage is null where the mean size is within the margin. Agreement between methods doesn't show that they're right.", "quantities": [{"quantity": "the threshold at 0 K of dissociative attachment, with the electron on what is lost, in eV", "methods_and_checks": ["A threshold is the least energy that an electron has to bring for the parts at rest, with no barrier or resonance calculated, and a negative one means that the step gives out energy. Single points in PySCF, in a triple-zeta basis with diffuse functions (quadruple zeta for CCSD(T)), on ωB97X-D3(BJ) structures, with a shared spin–orbit shift and, unless the value is vertical, zero-point energy. A member may never have been made. Each ion has the lowest form that any start reached. Other isomers weren't searched for, and may lie lower. Thresholds of attachment aren't checked against measurements."], "members": [{"member": "e⁻ + Ru(MeCp)2 → Ru(MeCp) + MeCp⁻ (X = MeCp, methylcyclopentadienyl)", "ωB97M-V": 4.26, "PBE0-D3(BJ)": 4.28, "r²SCAN-D4": 4.29, "B2GP-PLYP-D3(BJ)": 4.64}, {"member": "e⁻ + Ru(MeCp)(dmpd) → Ru(dmpd) + MeCp⁻ (X = dmpd, 2,4-dimethylpentadienyl)", "ωB97M-V": 3.73, "PBE0-D3(BJ)": 3.67, "r²SCAN-D4": 3.66, "B2GP-PLYP-D3(BJ)": 4.09}, {"member": "e⁻ + Ru(MeCp)H → RuH + MeCp⁻ (X = H)", "ωB97M-V": 2.12, "PBE0-D3(BJ)": 2.03, "r²SCAN-D4": 2.15, "B2GP-PLYP-D3(BJ)": 2.44, "CCSD(T)": 2.45}, {"member": "e⁻ + Ru(MeCp)(NH2) → Ru(NH2) + MeCp⁻ (X = NH2, amido)", "note": "ωB97M-V is 0.48 eV from CCSD(T) for this value, so the main value is unsure.", "ωB97M-V": 2.78, "PBE0-D3(BJ)": 2.78, "r²SCAN-D4": 2.89, "B2GP-PLYP-D3(BJ)": 3.18, "CCSD(T)": 3.26}], "agreement": {"margin": 0.05, "all methods": {"on_each_member's_sign": {"agree": 4, "disagree": 0}, "on_each_pair's_order": {"agree": 6, "disagree": 0}}, "PBE0-D3(BJ) against ωB97M-V": {"on_each_member's_sign": {"agree": 4, "disagree": 0}, "on_each_pair's_order": {"agree": 6, "disagree": 0}, "mean_difference": -0.0325, "mean_absolute_difference_as_percent_of_the_mean_size": 1.3, "mean_absolute_difference_in_changes_between_members_as_percent_of_their_mean_size": 5.3}, "r²SCAN-D4 against ωB97M-V": {"on_each_member's_sign": {"agree": 4, "disagree": 0}, "on_each_pair's_order": {"agree": 6, "disagree": 0}, "mean_difference": 0.025, "mean_absolute_difference_as_percent_of_the_mean_size": 1.9, "mean_absolute_difference_in_changes_between_members_as_percent_of_their_mean_size": 7.3}, "B2GP-PLYP-D3(BJ) against ωB97M-V": {"on_each_member's_sign": {"agree": 4, "disagree": 0}, "on_each_pair's_order": {"agree": 6, "disagree": 0}, "mean_difference": 0.365, "mean_absolute_difference_as_percent_of_the_mean_size": 11.3, "mean_absolute_difference_in_changes_between_members_as_percent_of_their_mean_size": 3.5}, "CCSD(T) against ωB97M-V": {"on_each_member's_sign": {"agree": 2, "disagree": 0}, "on_each_pair's_order": {"agree": 1, "disagree": 0}, "mean_difference": 0.405, "mean_absolute_difference_as_percent_of_the_mean_size": 16.5, "mean_absolute_difference_in_changes_between_members_as_percent_of_their_mean_size": 22.7}}}, {"quantity": "the threshold at 0 K of dissociative ionisation, in eV", "methods_and_checks": ["A threshold is the least energy that an electron has to bring for the parts at rest, with no barrier or resonance calculated, and a negative one means that the step gives out energy. Single points in PySCF, in a triple-zeta basis with diffuse functions (quadruple zeta for CCSD(T)), on ωB97X-D3(BJ) structures, with a shared spin–orbit shift and, unless the value is vertical, zero-point energy. A member may never have been made. Each ion has the lowest form that any start reached. Other isomers weren't searched for, and may lie lower. The check that follows covers only the members that are marked as within it. On 16 measured thresholds of dissociative ionisation (of halomethanes, three hydrides and three carbonyls), ωB97M-V is off by a mean of 0.25 eV (2.1%), which passes the limit of 3% that was set beforehand, as do its trends."], "members": [{"member": "e⁻ + Ru(MeCp)2 → Ru(MeCp)⁺ + MeCp + 2 e⁻ (X = MeCp, methylcyclopentadienyl)", "ωB97M-V": 11.41, "PBE0-D3(BJ)": 11.36, "r²SCAN-D4": 11.34, "B2GP-PLYP-D3(BJ)": 11.71}, {"member": "e⁻ + Ru(MeCp)(dmpd) → Ru(dmpd)⁺ + MeCp + 2 e⁻ (X = dmpd, 2,4-dimethylpentadienyl)", "ωB97M-V": 10.93, "PBE0-D3(BJ)": 10.77, "r²SCAN-D4": 10.71, "B2GP-PLYP-D3(BJ)": 11.2}, {"member": "e⁻ + Ru(MeCp)H → RuH⁺ + MeCp + 2 e⁻ (X = H)", "note": "The methods disagree on the spin of RuH⁺: the triplet is lower in ωB97M-V, by up to 0.20 eV. The relaxed RuH⁺ is taken as the quintet in every method. CCSD(T) is unsure, since its triples move it by 0.88 eV for this value.", "ωB97M-V": 11.95, "PBE0-D3(BJ)": 11.84, "r²SCAN-D4": 11.98, "B2GP-PLYP-D3(BJ)": 12.28, "CCSD(T)": 12.26}, {"member": "e⁻ + Ru(MeCp)(NH2) → Ru(NH2)⁺ + MeCp + 2 e⁻ (X = NH2, amido)", "note": "ωB97M-V is 0.51 eV from CCSD(T) for this value, so the main value is unsure. CCSD(T) is unsure, since its triples move it by 0.85 eV for this value.", "ωB97M-V": 11.68, "PBE0-D3(BJ)": 11.58, "r²SCAN-D4": 11.65, "B2GP-PLYP-D3(BJ)": 12.09, "CCSD(T)": 12.19}], "agreement": {"margin": 0.05, "all methods": {"on_each_member's_sign": {"agree": 4, "disagree": 0}, "on_each_pair's_order": {"agree": 6, "disagree": 0}}, "PBE0-D3(BJ) against ωB97M-V": {"on_each_member's_sign": {"agree": 4, "disagree": 0}, "on_each_pair's_order": {"agree": 6, "disagree": 0}, "mean_difference": -0.105, "mean_absolute_difference_as_percent_of_the_mean_size": 0.9, "mean_absolute_difference_in_changes_between_members_as_percent_of_their_mean_size": 10.2}, "r²SCAN-D4 against ωB97M-V": {"on_each_member's_sign": {"agree": 4, "disagree": 0}, "on_each_pair's_order": {"agree": 6, "disagree": 0}, "mean_difference": -0.0725, "mean_absolute_difference_as_percent_of_the_mean_size": 0.8, "mean_absolute_difference_in_changes_between_members_as_percent_of_their_mean_size": 23.7}, "B2GP-PLYP-D3(BJ) against ωB97M-V": {"on_each_member's_sign": {"agree": 4, "disagree": 0}, "on_each_pair's_order": {"agree": 6, "disagree": 0}, "mean_difference": 0.328, "mean_absolute_difference_as_percent_of_the_mean_size": 2.8, "mean_absolute_difference_in_changes_between_members_as_percent_of_their_mean_size": 13.5}, "CCSD(T) against ωB97M-V": {"on_each_member's_sign": {"agree": 2, "disagree": 0}, "on_each_pair's_order": {"agree": 1, "disagree": 0}, "mean_difference": 0.41, "mean_absolute_difference_as_percent_of_the_mean_size": 3.5, "mean_absolute_difference_in_changes_between_members_as_percent_of_their_mean_size": 74.1}}}, {"quantity": "the threshold at 0 K of dissociative attachment, with the electron on what remains, in eV", "methods_and_checks": ["A threshold is the least energy that an electron has to bring for the parts at rest, with no barrier or resonance calculated, and a negative one means that the step gives out energy. Single points in PySCF, in a triple-zeta basis with diffuse functions (quadruple zeta for CCSD(T)), on ωB97X-D3(BJ) structures, with a shared spin–orbit shift and, unless the value is vertical, zero-point energy. A member may never have been made. Each ion has the lowest form that any start reached. Other isomers weren't searched for, and may lie lower. Thresholds of attachment aren't checked against measurements."], "members": [{"member": "e⁻ + Ru(MeCp)2 → Ru(MeCp)⁻ + MeCp (X = MeCp, methylcyclopentadienyl)", "note": "The methods disagree on the spin of Ru(MeCp)⁻: the quintet is lower in ωB97M-V, by up to 0.05 eV. The relaxed Ru(MeCp)⁻ is taken as the triplet in every method.", "ωB97M-V": 5.5, "PBE0-D3(BJ)": 5.33, "r²SCAN-D4": 5.15, "B2GP-PLYP-D3(BJ)": 5.8}, {"member": "e⁻ + Ru(MeCp)(dmpd) → Ru(dmpd)⁻ + MeCp (X = dmpd, 2,4-dimethylpentadienyl)", "ωB97M-V": 4.86, "PBE0-D3(BJ)": 4.65, "r²SCAN-D4": 4.45, "B2GP-PLYP-D3(BJ)": 5.13}, {"member": "e⁻ + Ru(MeCp)H → RuH⁻ + MeCp (X = H)", "note": "In ωB97M-V, RuH⁻ is a mixture of spins (⟨S²⟩ is 2.32, against 2.00 for a pure triplet), and no energy is corrected for that.", "ωB97M-V": 3.06, "PBE0-D3(BJ)": 2.98, "r²SCAN-D4": 2.94, "B2GP-PLYP-D3(BJ)": 3.58, "CCSD(T)": 3.37}, {"member": "e⁻ + Ru(MeCp)(NH2) → Ru(NH2)⁻ + MeCp (X = NH2, amido)", "note": "The methods disagree on the spin of Ru(NH2)⁻: the quintet is lower in B2GP-PLYP-D3(BJ), by up to 0.04 eV. The relaxed Ru(NH2)⁻ is taken as the triplet in every method. ωB97M-V is 0.37 eV from CCSD(T) for this value, so the main value is unsure. Its own record has more doubts.", "ωB97M-V": 3.64, "PBE0-D3(BJ)": 3.61, "r²SCAN-D4": 3.56, "B2GP-PLYP-D3(BJ)": 4.15, "CCSD(T)": 4.01}], "agreement": {"margin": 0.05, "all methods": {"on_each_member's_sign": {"agree": 4, "disagree": 0}, "on_each_pair's_order": {"agree": 6, "disagree": 0}}, "PBE0-D3(BJ) against ωB97M-V": {"on_each_member's_sign": {"agree": 4, "disagree": 0}, "on_each_pair's_order": {"agree": 6, "disagree": 0}, "mean_difference": -0.123, "mean_absolute_difference_as_percent_of_the_mean_size": 2.9, "mean_absolute_difference_in_changes_between_members_as_percent_of_their_mean_size": 7.4}, "r²SCAN-D4 against ωB97M-V": {"on_each_member's_sign": {"agree": 4, "disagree": 0}, "on_each_pair's_order": {"agree": 6, "disagree": 0}, "mean_difference": -0.24, "mean_absolute_difference_as_percent_of_the_mean_size": 5.6, "mean_absolute_difference_in_changes_between_members_as_percent_of_their_mean_size": 14.3}, "B2GP-PLYP-D3(BJ) against ωB97M-V": {"on_each_member's_sign": {"agree": 4, "disagree": 0}, "on_each_pair's_order": {"agree": 6, "disagree": 0}, "mean_difference": 0.4, "mean_absolute_difference_as_percent_of_the_mean_size": 9.4, "mean_absolute_difference_in_changes_between_members_as_percent_of_their_mean_size": 11.2}, "CCSD(T) against ωB97M-V": {"on_each_member's_sign": {"agree": 2, "disagree": 0}, "on_each_pair's_order": {"agree": 1, "disagree": 0}, "mean_difference": 0.34, "mean_absolute_difference_as_percent_of_the_mean_size": 10.1, "mean_absolute_difference_in_changes_between_members_as_percent_of_their_mean_size": 10.3}}}]}